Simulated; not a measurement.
{"material": "amorphous Ga₄₃Sn₄₀Zn₁₇ oxide", "family": "amorphous oxide semiconductors", "design": {"base": "Ga", "second": "Sn", "second_percent": 40, "third": "Zn", "third_percent": 17, "fourth": null, "fourth_percent": 0}, "nominal_atomic_percent": {"Ga": 16.44, "O": 61.76, "Sn": 15.3, "Zn": 6.5}, "method": "One cell of this glass, which learned potentials quenched from the melt and DFT then relaxed. One cell's values scatter about the glass's. Springs kept the hot anions from pairing. So fast a quench leaves more disorder than a real glass has, and the composition may really crystallise or unmix. VASP then calculated the cells in r²SCAN+rVV10 at one k-point, without spin. A cell counts as relaxed if no force is over 0.15 eV/Å. A learned potential proposes how the ions follow a strain or a field, and directions in which it slides are pinned. That can leave one cell's modulus a fifth too high. The moduli are Voigt's averages, an upper bound. Neighbours are counted within 1.32 times the cation's usual distance to its three nearest anions, and their means are over the cations. The mean bond length averages each kind of bond's median. The formation energy is from the elements' crystals and molecules, whose runs had their own cutoff and k-meshes, with no correction. The electrons' responses are plain r²SCAN's. The spectrum is of independent electrons on a finer mesh, with the empty bands raised by HSE06's shift. Tauc's line is fitted where α is 30,000 to 200,000 per cm, and no gap is given where it ends well below the cells' lowest transitions. The index is at 633 nm, from ε∞ in a finite field, with that spectrum's dispersion.", "check_against_measurements": {"summary": "Against measurements on dense films and bulk glasses of oxides and oxynitrides, this method's mean error, and its root-mean-square error in a change, were: density 1% low and 5% (45 cases); Young's modulus 18% low and 21% (29 cases); index 1% high and 3% (34 cases); dielectric constant κ 3% low and 37% (76 cases); Tauc gap 13% low and 23% (31 cases, and 1 with no value). Over amorphous materials of all sorts, they were 1% high and 2% for 50 bond lengths, and 1% high and 13% for 53 coordination numbers. No formation energy or thermal conductivity was compared.", "properties": {"density": {"bar": "met", "least_change_taken_as_resolved": "12%"}, "Young's modulus": {"bar": "missed, with an error in a change of 21% (23% among films), against a bar of 11% and 64% for predicting no change", "least_change_taken_as_resolved": "26%"}, "refractive index": {"bar": "missed, with an error in a change of 4.1% among films, against a bar of 3.5% and 19% for predicting no change", "least_change_taken_as_resolved": "7%"}, "dielectric constant κ": {"bar": "missed, with an error in a change of 37% (45% among films), against a bar of 15% and 90% for predicting no change", "least_change_taken_as_resolved": "57%"}, "mean bond length": {"bar": "missed, with an error in a change of 2.7% among films, against a bar of 2% and 22% for predicting no change", "least_change_taken_as_resolved": "4%"}, "mean coordination number": {"bar": "missed, with an error in a change of 13% (15% among films), against a bar of 10% and 69% for predicting no change", "least_change_taken_as_resolved": "17%"}}}, "atoms_in_the_cell": {"Ga": 16, "O": 60, "Sn": 15, "Zn": 6}, "density_g_per_cm3": 5.863, "youngs_modulus_gpa": 120.831, "mean_coordination": 5.108, "mean_bond_length_angstrom": 1.984, "formation_energy_ev_per_atom": -1.828, "bulk_modulus_gpa": 116.985, "shear_modulus_gpa": 45.499, "failures": [], "structure_from_the_learned_potential": {"cubic_cell_side_angstrom": 10.653, "positions_angstrom": {"Ga": [[2.481, 10.037, 5.347], [8.823, 3.957, 0.83], [0.04, 1.168, 3.473], [8.196, 10.436, 1.646], [0.814, 7.927, 1.1], [2.385, 7.134, 3.73], [9.273, 8.877, 9.671], [2.638, 5.57, 0.877], [5.061, 2.295, 8.784], [8.286, 7.134, 1.526], [10.138, 8.217, 6.649], [5.651, 1.029, 3.977], [6.461, 8.835, 3.656], [4.756, 0.205, 7.111], [0.6, 5.91, 8.971], [3.506, 10.281, 10.19]], "O": [[6.523, 4.855, 8.932], [0.894, 4.058, 9.435], [6.551, 6.576, 1.422], [8.795, 5.686, 0.161], [4.851, 8.96, 10.471], [3.395, 6.657, 2.208], [3.232, 3.193, 5.069], [7.675, 6.794, 7.031], [4.846, 7.335, 7.978], [7.65, 7.974, 9.516], [4.042, 9.355, 6.263], [9.778, 3.89, 2.429], [1.076, 3.903, 6.711], [2.187, 6.164, 7.923], [6.511, 10.059, 7.427], [4.613, 0.472, 8.96], [4.16, 0.703, 1.017], [9.082, 1.515, 4.455], [1.828, 1.112, 2.326], [6.736, 4.652, 4.658], [0.872, 2.812, 3.992], [9.301, 4.481, 5.011], [0.975, 0.431, 4.932], [2.691, 0.758, 6.86], [9.939, 6.992, 5.327], [10.211, 7.582, 8.49], [2.008, 1.006, 9.902], [10.441, 10.285, 9.546], [1.791, 5.259, 4.103], [7.895, 10.381, 10.447], [2.552, 9.21, 8.921], [2.444, 3.82, 1.328], [9.25, 2.738, 10.14], [6.364, 2.257, 10.072], [0.317, 1.582, 7.473], [4.079, 6.099, 10.487], [7.37, 3.264, 1.868], [2.321, 9.002, 3.807], [8.357, 1.962, 7.612], [2.044, 9.361, 0.994], [4.385, 4.791, 6.81], [6.484, 7.534, 4.886], [9.615, 5.096, 8.128], [2.964, 6.972, 5.532], [7.82, 8.838, 2.433], [9.889, 0.491, 1.927], [1.283, 9.016, 6.7], [4.879, 8.925, 2.643], [9.705, 8.262, 0.744], [6.676, 0.702, 2.351], [3.86, 0.549, 4.168], [4.747, 2.684, 2.854], [1.278, 6.489, 0.015], [6.604, 10.285, 4.811], [8.69, 6.274, 3.129], [9.197, 9.777, 6.701], [6.726, 2.156, 4.949], [3.923, 3.589, 9.34], [5.288, 2.001, 7.008], [0.762, 7.044, 2.705]], "Sn": [[4.926, 7.504, 1.129], [1.24, 10.6, 8.214], [8.103, 3.294, 3.842], [10.474, 5.452, 3.643], [7.979, 6.189, 5.127], [1.515, 2.162, 5.872], [8.037, 6.104, 8.891], [4.664, 5.423, 8.695], [3.24, 10.223, 2.479], [2.712, 2.855, 3.076], [5.76, 2.087, 1.255], [10.078, 3.171, 8.312], [7.997, 0.586, 6.096], [2.555, 5.056, 6.041], [3.029, 7.955, 7.385]], "Zn": [[6.355, 9.509, 9.39], [5.474, 3.559, 5.747], [0.676, 0.375, 0.608], [8.041, 1.361, 9.448], [2.255, 2.927, 10.127], [6.262, 8.164, 6.758]]}}, "structure_relaxed_by_dft": {"cubic_cell_side_angstrom": 10.636, "positions_angstrom": {"Ga": [[2.486, 10.014, 5.336], [8.825, 3.943, 0.826], [0.046, 1.165, 3.465], [8.178, 10.41, 1.642], [0.801, 7.933, 1.1], [2.38, 7.124, 3.725], [9.236, 8.875, 9.651], [2.612, 5.566, 0.875], [5.07, 2.294, 8.771], [8.268, 7.111, 1.51], [10.121, 8.196, 6.639], [5.64, 1.036, 3.974], [6.431, 8.824, 3.658], [4.755, 0.207, 7.097], [0.594, 5.905, 8.959], [3.494, 10.263, 10.18]], "O": [[6.521, 4.845, 8.907], [0.897, 4.054, 9.43], [6.532, 6.534, 1.367], [8.795, 5.676, 0.148], [4.838, 8.94, 10.463], [3.392, 6.63, 2.214], [3.243, 3.196, 5.072], [7.691, 6.806, 7.012], [4.851, 7.325, 7.972], [7.617, 7.955, 9.501], [4.053, 9.326, 6.253], [9.797, 3.877, 2.416], [1.081, 3.895, 6.712], [2.179, 6.153, 7.905], [6.519, 10.051, 7.413], [4.625, 0.463, 8.955], [4.154, 0.713, 1.02], [9.072, 1.504, 4.455], [1.818, 1.13, 2.324], [6.72, 4.652, 4.637], [0.868, 2.815, 4.01], [9.289, 4.459, 5.014], [0.976, 0.426, 4.93], [2.699, 0.754, 6.863], [9.941, 6.971, 5.306], [10.191, 7.571, 8.481], [2.005, 1.0, 9.875], [10.41, 10.282, 9.521], [1.791, 5.241, 4.102], [7.878, 10.358, 10.423], [2.545, 9.186, 8.911], [2.438, 3.813, 1.328], [9.264, 2.714, 10.127], [6.38, 2.261, 10.063], [0.316, 1.573, 7.454], [4.054, 6.098, 10.465], [7.364, 3.263, 1.873], [2.3, 8.991, 3.788], [8.346, 1.974, 7.594], [2.042, 9.359, 0.988], [4.374, 4.782, 6.814], [6.463, 7.509, 4.878], [9.602, 5.087, 8.101], [2.973, 6.961, 5.522], [7.788, 8.807, 2.424], [9.867, 0.49, 1.921], [1.286, 8.992, 6.685], [4.854, 8.912, 2.639], [9.673, 8.265, 0.746], [6.659, 0.705, 2.341], [3.846, 0.545, 4.174], [4.732, 2.684, 2.857], [1.261, 6.494, 0.011], [6.601, 10.27, 4.812], [8.669, 6.249, 3.117], [9.207, 9.775, 6.698], [6.722, 2.155, 4.953], [3.927, 3.584, 9.351], [5.269, 2.009, 6.986], [0.751, 7.026, 2.698]], "Sn": [[4.911, 7.484, 1.133], [1.231, 10.571, 8.197], [8.091, 3.277, 3.842], [10.456, 5.433, 3.638], [7.967, 6.173, 5.115], [1.529, 2.152, 5.873], [8.03, 6.098, 8.869], [4.66, 5.416, 8.692], [3.225, 10.221, 2.475], [2.699, 2.877, 3.081], [5.744, 2.102, 1.252], [10.074, 3.168, 8.295], [7.986, 0.588, 6.094], [2.553, 5.05, 6.038], [3.03, 7.939, 7.382]], "Zn": [[6.332, 9.502, 9.373], [5.459, 3.569, 5.723], [0.651, 0.404, 0.592], [8.044, 1.351, 9.426], [2.255, 2.912, 10.127], [6.245, 8.158, 6.737]]}}, "run_times": ["melt and quench on the learned potential PET-MAD-S 1.6 (with VASP's single points, to correct its pressure), 6 runs (97 to 99 atoms): 1,923 to 4,166 s each on 16 vCPUs (AMD EPYC, Intel Xeon).", "r²SCAN+rVV10 relaxation in VASP, 6 runs (97 to 99 atoms): 581 to 2,759 s each on 16 vCPUs (AMD EPYC, Intel Xeon).", "r²SCAN response to a field in VASP, 4 runs (97 to 99 atoms): 1,296 to 2,494 s each on 16 vCPUs (AMD EPYC, Intel Xeon).", "r²SCAN+rVV10 force constants in VASP, 4 runs (97 to 99 atoms): 1,355 to 2,909 s each on 16 vCPUs (AMD EPYC, Intel Xeon).", "r²SCAN+rVV10 elastic constants in VASP, 5 runs (97 to 99 atoms): 1,917 to 3,526 s each on 16 vCPUs (AMD EPYC).", "HSE06 levels in VASP, 4 runs (97 to 99 atoms): 252 to 384 s each on 16 vCPUs (AMD EPYC, Intel Xeon).", "r²SCAN optical spectrum in VASP, 4 runs (97 to 99 atoms): 1,491 to 2,158 s each on 16 vCPUs (AMD EPYC, Intel Xeon).", "r²SCAN+rVV10 elastic constants in VASP, with no result: 4,340 s on 16 vCPUs (AMD EPYC)."]}